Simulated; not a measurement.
{"formula": "CaLaAsTe", "space_group": "R3m", "property": "infrared spectrum", "method": {"name": "r²SCAN+rVV10, from the harmonic vibrations at Γ and the Born charges, with the response to a field in r²SCAN", "program": "dft", "known_error": "In our tests of r²SCAN on 200 measured infrared and Raman lines of 41 crystals, half of the frequencies were within 1.6% and nine in ten within 7%, soft ones worst, but no intensity was compared with a measurement."}, "notes": ["By symmetry, the optical modes are 3A1 + 3E, seen in both Raman and infrared spectra.", "Only a few kinds of bond are examined in naming a mode's motion, so it may also stretch others.", "The lines are at their harmonic, transverse frequencies. Stability away from Γ wasn't calculated. Intensities are areas, averaged over directions and for a mole of the formula as it's written. A relative one has the largest as 100. Brackets give the direction of the field that is absorbed. Only the main shares of the kinetic energy are given.", "The values leave out spin–orbit coupling.", "The remaining notes are on the crystal's structure and ground state.", "Without spin–orbit coupling, a narrow gap in r²SCAN+rVV10 of a compound of Sb, Te, Hg or Tl can be too wide as well as too narrow.", "With spin–orbit coupling a gap in r²SCAN+rVV10 is usually too narrow, so it needn't be nearer the real one than the gap without."], "structure": {"cell": {"a": 4.428, "c": 21.755}, "sites": [["Ca", "3a", 0, 0, 0], ["La", "3a", 0, 0, 0.4823], ["As", "3a", 0, 0, 0.7434], ["Te", "3a", 0, 0, 0.2449]], "relaxed_in": "r²SCAN+rVV10", "starting_structure": "a calculated one from the Alexandria database"}, "values": {"infrared_active_lines": 6, "strongest_line_cm-1": 165, "its_intensity_km_per_mol": 812, "total_intensity_km_per_mol": 1422, "highest_polar_longitudinal_frequency_cm-1": 234, "lines": [{"frequency_cm-1": 94, "symmetry": "E (⊥ c)", "relative_intensity": 15, "raman_active": true, "kinetic_energy": "Te 55%, La 38%"}, {"frequency_cm-1": 128, "symmetry": "E (⊥ c)", "relative_intensity": 7, "raman_active": true, "kinetic_energy": "As 37%, Ca 32%, La 22%", "motion": "stretches La–As"}, {"frequency_cm-1": 129, "symmetry": "A1 (∥ c)", "relative_intensity": 14, "raman_active": true, "kinetic_energy": "Te 65%, La 26%"}, {"frequency_cm-1": 162, "symmetry": "A1 (∥ c)", "relative_intensity": 24, "raman_active": true, "kinetic_energy": "As 75%, La 23%", "motion": "stretches La–As"}, {"frequency_cm-1": 165, "symmetry": "E (⊥ c)", "relative_intensity": 100, "raman_active": true, "kinetic_energy": "Ca 56%, As 38%", "motion": "stretches Ca–As"}, {"frequency_cm-1": 207, "symmetry": "A1 (∥ c)", "relative_intensity": 15, "raman_active": true, "kinetic_energy": "Ca 84%", "motion": "stretches Ca–As"}]}, "ground_state": {"method": "r²SCAN+rVV10", "program": "dft", "energy_above_hull_meV_per_atom": 53, "magnetic_order": "none"}, "notes_on_the_results": {"notes": ["The Born charges, as means over directions and each element's atoms, are 2.44 for Ca, 3.82 for La, −3.55 for As and −2.71 for Te. A line's dipole needn't follow from the mean Born charges, since their principal values run from 2.95 to 4.25 for La."]}, "run_times": {"this_property": ["r²SCAN+rVV10 finite-difference Γ-point phonons with their ground state (4 atoms, 108 k-points): 27 s on 4 vCPUs (AMD EPYC).", "r²SCAN DFPT permittivity and Born charges with their ground state (4 atoms, 108 k-points, 256-point k-mesh for the density and further k-points of its own for the field's response): 84 s on 4 vCPUs (AMD EPYC).", "Together these used 7.4 vCPU-minutes."]}}